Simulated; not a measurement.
{"formula": "Y2Zr2O7", "space_group": "Fd-3m", "property": "Seebeck coefficient against doping and temperature", "of": {"carriers": "electrons"}, "method": {"name": "Boltzmann equation at a constant relaxation time, on HSE06's bands with spin–orbit coupling, as our own script fitted them to its levels and r²SCAN's", "program": "The DFT code and BoltzTraP2 26.3.1", "known_error": "In our only tests with gaps over 1 eV in r²SCAN, on three oxides and TiCoSb, whose gaps reach 2.2 eV, it fell short of all 14 measured coefficients, typically by a third."}, "notes": ["BoltzTraP2 interpolated the bands from 67 k-points that symmetry leaves distinct, and misses further points near the edges by about 3 meV.", "Each mass is that of one parabolic band with as many electrons and the same conductivity or Seebeck coefficient.", "While one sign of carrier conducts, the coefficient depends on how the relaxation time changes with energy, and not on its length. The second set of values has scattering in proportion to the density of states, which in doped crystals missed measurements by more, nearly always falling short, and sometimes had the wrong sign.", "The highest power factor is sought among the dopings of 10¹⁷ to 10²¹ per cm³ that give the coefficient the carriers' own sign, and leave the Fermi level within 0.5 eV of the gap.", "Doping only moves the Fermi level in the static crystal's bands, which is crude at 10²¹ per cm³. Phonon drag and polarons are left out, and whether the crystal can be so doped or so heated isn't calculated.", "The remaining notes are on the crystal's structure and ground state.", "The gap in r²SCAN is typically 20 to 30% too narrow, by our tests."], "caution": "The crystal's structure or ground state is in some doubt; see the notes after the results.", "values": {"net_doping_per_cm3": [1e+18, 1e+19, 1e+20, 1e+21], "seebeck_coefficient_microvolt_per_K": {"300 K": [-451, -258, -96, -24], "600 K": [-545, -348, -165, -48], "900 K": [-600, -403, -214, -68]}, "seebeck_coefficient_with_scattering_by_density_of_states_microvolt_per_K": {"300 K": [-398, -207, -60, 0], "600 K": [-487, -292, -113, -4], "900 K": [-539, -342, -154, -12]}, "conductivity_over_relaxation_time_1e18_per_ohm_m_s": {"300 K": [0.037, 0.37, 3.4, 23], "600 K": [0.034, 0.34, 3.2, 22], "900 K": [0.031, 0.3, 2.9, 21]}, "fermi_level_above_the_conduction_band_bottom_eV": {"300 K": [-0.07, -0.01, 0.1, 0.39], "600 K": [-0.2, -0.08, 0.07, 0.38], "900 K": [-0.35, -0.17, 0.03, 0.36]}, "conductivity_mass_in_electron_masses": {"300 K": [0.76, 0.77, 0.82, 1.2], "600 K": [0.83, 0.84, 0.88, 1.3], "900 K": [0.92, 0.93, 0.97, 1.4]}, "seebeck_mass_in_electron_masses": {"300 K": [0.72, 0.72, 0.74, 0.81], "600 K": [0.74, 0.75, 0.76, 0.8], "900 K": [0.76, 0.77, 0.78, 0.77]}, "highest_power_factor_over_relaxation_time_1e10_W_per_m_K2_s": {"300 K": 3.4, "600 K": 8.8, "900 K": 15}, "doping_at_that_power_factor_per_cm3": {"300 K": 5e+19, "600 K": 1e+20, "900 K": 2e+20}, "seebeck_coefficient_at_that_power_factor_microvolt_per_K": {"300 K": -135, "600 K": -139, "900 K": -150}, "gap_of_these_bands_eV": 4.41}, "structure": {"origin_choice": 2, "cell": {"a": 10.493}, "sites": [["Y", "16c", 0, 0, 0], ["Zr", "16d", 0.5, 0.5, 0.5], ["O", "8a", 0.125, 0.125, 0.125], ["O", "48f", 0.4099, 0.125, 0.125]], "relaxed_in": "r²SCAN", "starting_structure": "a calculated one from the Materials Project"}, "ground_state": {"method": "r²SCAN", "program": "dft", "energy_above_hull_meV_per_atom": 55, "magnetic_order": "none"}, "notes_on_the_results": {"notes": ["The bands are r²SCAN's, corrected by a fit to HSE06's own levels at 33 k-points. Near the edges the fit misses a point that is left out of it by about 2 meV, on average.", "The bands have a gap of 4.41 eV, against a gap of 3.40 eV in r²SCAN with spin–orbit coupling.", "Within 0.3 eV of their bottom, the conduction bands have minima at Γ (one valley).", "The remaining notes are on the crystal's structure and ground state.", "Learned potentials relaxed some other structures of this formula and put them higher, and DFT didn't calculate them, so one may still be lower."]}, "run_times": {"this_property": ["r²SCAN+SOC single point with band energies, 5 runs (22 atoms, 3×3×3 k-mesh): from 7 s (bands at 3 k-points) to 34 s (bands at 56 k-points) on 16 vCPUs (AMD EPYC), summing to 82 s.", "Gaussian-process model of a hybrid's correction to the bands, 3 runs: 1 to 2 s each on 4 vCPUs (AMD EPYC), summing to 4 s.", "HSE06+SOC single point with band energies, 3 runs (22 atoms, 16 k-points, light settings): from 59 s (bands at 9 k-points) to 70 s (bands at 12 k-points) on 32 vCPUs (AMD EPYC), summing to 3.2 min.", "BoltzTraP2, band interpolation and Boltzmann transport (22 atoms, 16 bands, 67 irreducible k-points): 4 s on 4 vCPUs (AMD EPYC).", "BoltzTraP2, band interpolation and search for valleys (22 atoms, 16 bands, 67 irreducible k-points): 2 s on 4 vCPUs (AMD EPYC).", "Together these used 2.1 vCPU-hours."]}}